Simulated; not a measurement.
{"material": "NiGa on diamond(111)", "family": "contacts to diamond", "design": {"semiconductor": "diamond", "face": "(111)", "contact": "NiGa", "termination": null}, "name": "NiGa on diamond(111)", "semiconductor": "diamond", "semiconductor_face": "(111)", "contact": "NiGa", "contact_structure": "CsCl type", "contact_space_group": "Pm-3m", "spin": "none, so any magnetic order is left out", "terminating_element": null, "segregated_element": null, "method": "Periodic cells of alternating semiconductor and contact, each with two interfaces and its own orientation of the contact, which takes the strain. The learned potential PET-MAD chose each cell's endings and arrangement. Our DFT code then relaxed all but the semiconductor's middle in r²SCAN (PAW, 480 eV). A barrier joins r²SCAN's Fermi level to the bulk's HSE06 band edges through the electrostatic potential in that middle, with spin–orbit coupling in the valence edge. It and the interface energy are means of the cell's two interfaces. The interface energy is against the bulk semiconductor and the strained contact, whose strain energy is the learned potential's, at the chemical potentials given, which are in the middle of any range that is left free, and against the pure element for any added atoms. That with no reservoir has each cell at the potentials that favour it least, of those that the two crystals allow. A relaxation has settled once its forces are under 0.12 eV/Å and the next step promises under 0.03 eV, or once they are under 0.35 eV/Å and two steps have gained under 0.03 eV.", "check_against_measurements": {"summary": "This method failed its comparison with measurements on such contacts. Against published hole barriers of 38 contacts on bare or terminated diamond, it was 0.62 eV off (root mean square), and 0.31 eV too high on average. The difference between two contacts or terminations was 0.66 eV off, which ties with the 0.67 eV of predicting none. Compounds and interface energies are unchecked. That comparison came before terminated faces were made to keep their order, and a rerun of most of those cases was no better. The calculated gap is 5.30 eV, against a measured 5.47 (as quoted by Baumann and Nemanich, Journal of Applied Physics 83, 2072, 1998). So these values are this method's, and aren't known to be a real contact's.", "properties": {}}, "notes": ["every interface is clean and at 0 K; the search lets the outer 3 to 4 Å of each crystal mix, which for a reactive metal can take up most or all of the contact, as that may be only 11 Å thick", "the search is short and can miss the lowest arrangement, and the barriers have no image lowering or band bending", "the k-mesh is shifted to leave out the zone's centre, so states at a band's very edge aren't sampled; a negative barrier means that the Fermi level lies in the band, and its size is rough", "VASP supplied the band edges' small steps from the k-mesh to the true extrema, and the spin–orbit shift"], "electron_barrier_eV": 4.5, "hole_barrier_eV": 0.8, "hse06_band_gap_eV": 5.3, "interface_energy_J_per_m2": 3.43, "interface_energy_with_no_reservoir_J_per_m2": 3.58, "values_are": "means over the cells", "cells_without_a_result": 0, "barrier_standard_error_eV": 0.14, "barrier_standard_error_is": "from the difference between a cell's two interfaces", "chemical_potentials_against_the_elements_eV": {"C": 0.0, "Ni": -0.36, "Ga": -0.36}, "cells": [{"contact_face": "(111)", "contact_strains_percent": [-5.5, -5.5], "area_angstrom2": 38.4, "formula": "C142Ga21Ni23", "electron_barrier_eV": 4.57, "hole_barrier_eV": 0.72, "interface_energy_J_per_m2": 3.44, "k_mesh": [6, 6, 1], "largest_force_eV_per_angstrom": 0.324, "relaxation_settled": true, "thickest_mixed_layer_angstrom": 0.0, "contact_atoms": 44, "contact_atoms_over_3.6_angstrom_from_the_semiconductors": 29, "structure_from_the_learned_potential": {"lattice_angstrom": [[-1.259, 6.541, 0.0], [-5.035, -4.361, 0.0], [1.712, -0.977, 34.912]], "species": ["Ga", "Ga", "Ga", "Ni", "Ni", "Ni", "Ni", "Ni", "Ni", "Ga", "Ga", "Ga", "C", "C", "C", "C", "C", "C", "C", "C", "C", "C", "C", "C", "C", "C", "C", "C", "C", "C", "C", "C", "C", "C", "C", "C", "C", "C", "C", "C", "C", "C", "C", "C", "C", "C", "C", "C", "C", "C", "C", "C", "C", "C", "C", "C", "C", "C", "C", "C", "C", "C", "C", "C", "C", "C", "C", "C", "C", "C", "C", "C", "C", "C", "C", "C", "C", "C", "C", "C", "C", "C", "C", "C", "C", "C", "C", "C", "C", "C", "C", "C", "C", "C", "C", "C", "C", "C", "C", "C", "C", "C", "C", "C", "C", "C", "C", "C", "C", "C", "C", "C", "C", "C", "C", "C", "C", "C", "C", "C", "C", "C", "C", "C", "C", "C", "C", "C", "C", "C", "C", "C", "C", "C", "C", "C", "C", "C", "C", "C", "C", "C", "C", "C", "C", "C", "C", "C", "C", "C", "C", "C", "C", "C", "Ga", "Ga", "Ni", "Ga", "Ni", "Ni", "Ni", "Ni", "Ga", "Ga", "Ga", "Ni", "Ni", "Ni", "Ga", "Ga", "Ga", "Ni", "Ni", "Ni", "Ga", "Ga", "Ga", "Ni", "Ni", "Ni", "Ga", "Ga", "Ga", "Ni", "Ni", "Ni"], "cartesian_positions_angstrom": [[-4.466, -2.833, -14.776], [-1.644, 4.088, -14.786], [-2.75, 0.9, -14.788], [-2.531, -1.455, -14.542], [-5.043, 1.433, -14.348], [-1.259, 2.177, -12.662], [-2.558, 4.424, -12.562], [-3.707, -2.188, -12.558], [-2.564, -0.066, -12.557], [-3.618, 2.245, -12.516], [-0.146, 0.098, -12.514], [-5.064, -0.178, -12.51], [-1.259, 2.18, -10.553], [-2.512, 4.363, -10.548], [-3.776, -2.184, -10.546], [-2.525, 0.007, -10.544], [-3.784, 2.178, -10.487], [-6.292, 2.176, -10.486], [-5.039, 0.005, -10.479], [-2.515, -1.451, -10.07], [-5.036, -1.46, -10.052], [-2.514, 2.909, -10.056], [-1.263, 0.73, -10.057], [-1.264, 5.088, -10.028], [-5.037, 2.911, -10.034], [-3.78, 0.727, -10.03], [-2.526, -1.445, -8.484], [-5.044, -1.454, -8.471], [-2.516, 2.915, -8.475], [-1.27, 0.739, -8.478], [-1.264, 5.092, -8.464], [-5.039, 2.916, -8.469], [-3.778, 0.733, -8.467], [-1.268, -0.718, -7.973], [-1.263, 3.639, -7.967], [-3.783, -0.72, -7.97], [-3.779, 3.643, -7.974], [-5.038, 1.461, -7.964], [-5.042, -2.905, -7.969], [-2.523, 1.462, -7.964], [-1.258, -0.719, -6.424], [-1.261, 3.638, -6.424], [-5.036, 1.455, -6.421], [-3.773, -0.725, -6.422], [-3.775, 3.64, -6.426], [-2.515, 1.46, -6.419], [-5.036, -2.909, -6.423], [-3.778, -2.179, -5.91], [-2.519, 4.368, -5.909], [-3.778, 2.186, -5.908], [-5.035, 0.0, -5.908], [-2.516, 0.006, -5.907], [-6.292, 2.182, -5.903], [-1.255, 2.186, -5.908], [-2.521, 4.366, -4.368], [-3.782, 2.183, -4.366], [-3.781, -2.175, -4.369], [-2.524, 0.007, -4.367], [-5.04, 0.004, -4.367], [-6.298, 2.182, -4.364], [-1.268, 2.184, -4.368], [-5.042, -1.452, -3.854], [-1.264, 5.09, -3.854], [-3.783, 0.73, -3.854], [-5.041, 2.913, -3.855], [-1.263, 0.73, -3.855], [-2.525, 2.914, -3.854], [-2.521, -1.448, -3.855], [-5.036, -1.454, -2.313], [-1.259, 5.088, -2.313], [-3.777, 0.727, -2.313], [-5.036, 2.907, -2.313], [-1.259, 0.727, -2.313], [-2.518, 2.907, -2.313], [-2.518, -1.454, -2.313], [-3.777, -0.727, -1.799], [-5.036, 1.454, -1.799], [-2.518, 1.454, -1.799], [-3.777, 3.634, -1.799], [-5.036, -2.907, -1.799], [-1.259, 3.634, -1.799], [-1.259, -0.727, -1.799], [-3.777, -0.727, -0.257], [-5.036, 1.454, -0.257], [-2.518, 1.454, -0.257], [-3.777, 3.634, -0.257], [-5.036, -2.907, -0.257], [-1.259, 3.634, -0.257], [-1.259, -0.727, -0.257], [-2.518, 0.0, 0.257], [-3.777, 2.18, 0.257], [-1.259, 2.18, 0.257], [-2.518, 4.361, 0.257], [-3.777, -2.18, 0.257], [-5.036, 0.0, 0.257], [-1.259, 6.541, 0.257], [-2.518, 0.0, 1.799], [-3.777, 2.18, 1.799], [-1.259, 2.18, 1.799], [-2.518, 4.361, 1.799], [-3.777, -2.18, 1.799], [-5.036, 0.0, 1.799], [-1.259, 6.541, 1.799], [-1.259, 0.727, 2.313], [-2.518, 2.907, 2.313], [-5.036, -1.454, 2.313], [-1.259, 5.088, 2.313], [-2.518, -1.454, 2.313], [-3.777, 0.727, 2.313], [-5.036, 2.907, 2.313], [-1.26, 0.727, 3.85], [-2.516, 2.91, 3.856], [-5.034, -1.452, 3.857], [-1.257, 5.093, 3.858], [-2.52, -1.456, 3.856], [-3.781, 0.725, 3.854], [-5.041, 2.905, 3.855], [-5.038, -2.908, 4.363], [-2.522, 1.45, 4.36], [-3.779, 3.63, 4.368], [-1.256, 3.642, 4.367], [-5.032, 1.452, 4.376], [-1.265, -0.723, 4.364], [-3.774, -0.724, 4.376], [-5.036, -2.913, 5.897], [-2.526, 1.451, 5.903], [-1.253, 3.63, 5.904], [-3.774, 3.627, 5.913], [-1.259, -0.729, 5.909], [-5.034, 1.442, 5.921], [-3.776, -0.732, 5.929], [-1.264, 2.177, 6.39], [-2.515, 4.361, 6.416], [-3.778, -2.19, 6.414], [-6.291, 2.172, 6.413], [-3.784, 2.171, 6.426], [-2.514, 0.004, 6.437], [-5.034, -0.011, 6.444], [-1.275, 2.18, 7.896], [-6.279, 2.18, 7.964], [-3.774, -2.193, 7.969], [-2.52, 4.362, 7.984], [-3.773, 2.176, 8.01], [-2.511, 0.003, 8.034], [-5.036, -0.011, 8.039], [-2.506, 2.913, 8.435], [-5.027, 2.906, 8.463], [-1.272, 5.089, 8.469], [-1.23, 0.76, 8.468], [-2.523, -1.459, 8.466], [-5.068, -1.51, 8.478], [-3.768, 0.725, 8.546], [-0.911, 1.099, 9.934], [-5.239, -1.988, 9.949], [-2.416, 2.771, 10.443], [-6.056, 0.882, 10.465], [-4.03, -3.443, 10.503], [-2.791, -1.372, 10.518], [-3.728, 0.871, 10.593], [-1.351, 0.198, 11.58], [-5.098, -1.061, 11.631], [-3.746, 2.698, 12.361], [-2.069, 4.341, 12.702], [-3.384, 0.383, 12.875], [-4.632, -3.124, 12.904], [-2.88, -1.756, 13.894], [-1.704, 2.043, 13.693], [-5.387, 1.224, 13.887], [-1.228, -0.157, 14.508], [-5.009, -1.012, 14.585], [-3.75, 2.648, 14.8], [-4.636, -3.148, 15.608], [-3.312, 0.396, 15.466], [-2.024, 4.196, 15.367], [-2.881, -1.738, 16.414], [-1.726, 1.99, 16.364], [-5.398, 1.178, 16.412], [-1.221, -0.189, 17.184], [-4.993, -1.044, 17.292], [-3.831, 2.651, 17.448], [-4.643, -3.171, 18.276], [-3.322, 0.442, 18.108], [-2.07, 4.139, 17.991], [-2.853, -1.668, 18.966], [-1.758, 1.97, 18.956], [-5.417, 1.1, 18.968]]}, "structure_relaxed_in_r2scan": {"lattice_angstrom": [[-1.259, 6.541, 0.0], [-5.035, -4.361, 0.0], [1.681, -1.124, 35.06]], "species": ["Ga", "Ga", "Ga", "Ni", "Ni", "Ni", "Ni", "Ni", "Ni", "Ga", "Ga", "Ga", "C", "C", "C", "C", "C", "C", "C", "C", "C", "C", "C", "C", "C", "C", "C", "C", "C", "C", "C", "C", "C", "C", "C", "C", "C", "C", "C", "C", "C", "C", "C", "C", "C", "C", "C", "C", "C", "C", "C", "C", "C", "C", "C", "C", "C", "C", "C", "C", "C", "C", "C", "C", "C", "C", "C", "C", "C", "C", "C", "C", "C", "C", "C", "C", "C", "C", "C", "C", "C", "C", "C", "C", "C", "C", "C", "C", "C", "C", "C", "C", "C", "C", "C", "C", "C", "C", "C", "C", "C", "C", "C", "C", "C", "C", "C", "C", "C", "C", "C", "C", "C", "C", "C", "C", "C", "C", "C", "C", "C", "C", "C", "C", "C", "C", "C", "C", "C", "C", "C", "C", "C", "C", "C", "C", "C", "C", "C", "C", "C", "C", "C", "C", "C", "C", "C", "C", "C", "C", "C", "C", "C", "C", "Ga", "Ga", "Ni", "Ga", "Ni", "Ni", "Ni", "Ni", "Ga", "Ga", "Ga", "Ni", "Ni", "Ni", "Ga", "Ga", "Ga", "Ni", "Ni", "Ni", "Ga", "Ga", "Ga", "Ni", "Ni", "Ni", "Ga", "Ga", "Ga", "Ni", "Ni", "Ni"], "cartesian_positions_angstrom": [[-4.355, -2.82, -14.804], [-1.594, 4.179, -14.814], [-2.709, 0.915, -14.826], [-2.489, -1.405, -14.57], [-4.962, 1.457, -14.345], [-1.266, 2.17, -12.58], [-2.529, 4.42, -12.562], [-3.693, -2.167, -12.561], [-2.548, -0.032, -12.558], [-3.632, 2.257, -12.492], [-0.109, 0.1, -12.527], [-5.049, -0.163, -12.512], [-1.263, 2.184, -10.528], [-2.514, 4.356, -10.54], [-3.783, -2.19, -10.542], [-2.523, 0.003, -10.54], [-3.786, 2.18, -10.488], [-6.293, 2.176, -10.497], [-5.037, 0.001, -10.492], [-2.522, -1.456, -10.085], [-5.034, -1.458, -10.064], [-2.522, 2.907, -10.059], [-1.264, 0.727, -10.068], [-1.261, 5.086, -10.041], [-5.041, 2.906, -10.034], [-3.776, 0.726, -10.04], [-2.522, -1.451, -8.49], [-5.042, -1.454, -8.483], [-2.518, 2.91, -8.482], [-1.266, 0.736, -8.48], [-1.264, 5.089, -8.476], [-5.045, 2.912, -8.467], [-3.779, 0.73, -8.472], [-1.261, -0.725, -7.978], [-1.262, 3.638, -7.972], [-3.782, -0.726, -7.976], [-3.78, 3.637, -7.973], [-5.043, 1.453, -7.966], [-5.042, -2.9, -7.968], [-2.522, 1.459, -7.97], [-1.261, -0.726, -6.427], [-1.26, 3.631, -6.425], [-5.038, 1.453, -6.422], [-3.779, -0.727, -6.428], [-3.775, 3.636, -6.423], [-2.515, 1.455, -6.425], [-5.041, -2.901, -6.423], [-3.778, -2.179, -5.914], [-2.516, 4.361, -5.916], [-3.775, 2.18, -5.91], [-5.038, -0.004, -5.912], [-2.52, 0.0, -5.916], [-6.297, 2.186, -5.914], [-1.261, 2.182, -5.913], [-2.524, 4.366, -4.373], [-3.781, 2.184, -4.365], [-3.78, -2.181, -4.371], [-2.526, 0.002, -4.371], [-5.039, 0.003, -4.367], [-6.298, 2.186, -4.37], [-1.261, 2.187, -4.375], [-5.036, -1.453, -3.856], [-1.264, 5.094, -3.858], [-3.782, 0.731, -3.85], [-5.04, 2.91, -3.854], [-1.263, 0.733, -3.856], [-2.52, 2.912, -3.855], [-2.524, -1.454, -3.852], [-5.036, -1.454, -2.313], [-1.259, 5.088, -2.313], [-3.777, 0.727, -2.313], [-5.036, 2.907, -2.313], [-1.259, 0.727, -2.313], [-2.518, 2.907, -2.313], [-2.518, -1.454, -2.313], [-3.777, -0.727, -1.799], [-5.036, 1.454, -1.799], [-2.518, 1.454, -1.799], [-3.777, 3.634, -1.799], [-5.036, -2.907, -1.799], [-1.259, 3.634, -1.799], [-1.259, -0.727, -1.799], [-3.777, -0.727, -0.257], [-5.036, 1.454, -0.257], [-2.518, 1.454, -0.257], [-3.777, 3.634, -0.257], [-5.036, -2.907, -0.257], [-1.259, 3.634, -0.257], [-1.259, -0.727, -0.257], [-2.518, 0.0, 0.257], [-3.777, 2.18, 0.257], [-1.259, 2.18, 0.257], [-2.518, 4.361, 0.257], [-3.777, -2.18, 0.257], [-5.036, 0.0, 0.257], [-1.259, 6.541, 0.257], [-2.518, 0.0, 1.799], [-3.777, 2.18, 1.799], [-1.259, 2.18, 1.799], [-2.518, 4.361, 1.799], [-3.777, -2.18, 1.799], [-5.036, 0.0, 1.799], [-1.259, 6.541, 1.799], [-1.259, 0.727, 2.313], [-2.518, 2.907, 2.313], [-5.036, -1.454, 2.313], [-1.259, 5.088, 2.313], [-2.518, -1.454, 2.313], [-3.777, 0.727, 2.313], [-5.036, 2.907, 2.313], [-1.252, 0.725, 3.85], [-2.514, 2.91, 3.854], [-5.033, -1.448, 3.856], [-1.261, 5.085, 3.857], [-2.518, -1.451, 3.856], [-3.778, 0.726, 3.852], [-5.034, 2.904, 3.853], [-5.03, -2.904, 4.363], [-2.517, 1.45, 4.358], [-3.776, 3.634, 4.367], [-1.254, 3.638, 4.368], [-5.036, 1.45, 4.366], [-1.261, -0.724, 4.371], [-3.774, -0.722, 4.376], [-5.034, -2.899, 5.901], [-2.516, 1.458, 5.903], [-1.255, 3.642, 5.906], [-3.777, 3.639, 5.911], [-1.266, -0.714, 5.92], [-5.037, 1.455, 5.916], [-3.772, -0.717, 5.929], [-1.263, 2.191, 6.394], [-2.518, 4.37, 6.412], [-3.772, -2.174, 6.417], [-6.292, 2.187, 6.418], [-3.778, 2.181, 6.417], [-2.52, 0.018, 6.444], [-5.032, 0.002, 6.438], [-1.273, 2.191, 7.897], [-6.281, 2.188, 7.97], [-3.773, -2.18, 7.971], [-2.528, 4.373, 7.981], [-3.78, 2.178, 8.002], [-2.514, 0.019, 8.037], [-5.039, 0.001, 8.041], [-2.516, 2.919, 8.414], [-5.026, 2.913, 8.46], [-1.281, 5.096, 8.467], [-1.231, 0.768, 8.472], [-2.523, -1.438, 8.458], [-5.061, -1.494, 8.479], [-3.776, 0.736, 8.538], [-0.908, 1.125, 9.931], [-5.221, -1.97, 9.948], [-2.558, 2.788, 10.422], [-6.15, 0.85, 10.471], [-4.024, -3.456, 10.488], [-2.799, -1.327, 10.495], [-3.81, 0.866, 10.63], [-1.37, 0.306, 11.558], [-5.143, -1.106, 11.632], [-3.708, 2.589, 12.45], [-2.068, 4.331, 12.723], [-3.354, 0.239, 12.887], [-4.587, -3.196, 12.912], [-2.848, -1.856, 13.989], [-1.689, 2.002, 13.674], [-5.29, 1.123, 13.951], [-1.169, -0.202, 14.51], [-4.976, -1.118, 14.669], [-3.698, 2.563, 14.911], [-4.574, -3.268, 15.72], [-3.239, 0.31, 15.52], [-1.987, 4.153, 15.38], [-2.867, -1.828, 16.517], [-1.652, 1.946, 16.451], [-5.338, 1.04, 16.517], [-1.204, -0.268, 17.181], [-4.951, -1.159, 17.577], [-3.776, 2.546, 17.555], [-4.61, -3.327, 18.404], [-3.249, 0.352, 18.233], [-2.045, 4.078, 18.092], [-2.835, -1.786, 19.103], [-1.714, 1.883, 19.115], [-5.363, 0.99, 19.138]]}}, {"contact_face": "(111)", "contact_strains_percent": [-5.5, -5.5], "area_angstrom2": 38.4, "formula": "C140Ga21Ni23", "electron_barrier_eV": 4.42, "hole_barrier_eV": 0.87, "interface_energy_J_per_m2": 3.42, "rough_electron_barriers_at_the_semiconductors_upper_and_lower_faces_from_the_field_in_its_middle_eV": [4.7, 4.15], "k_mesh": [6, 6, 1], "largest_force_eV_per_angstrom": 0.335, "relaxation_settled": true, "thickest_mixed_layer_angstrom": 0.0, "contact_atoms": 44, "contact_atoms_over_3.6_angstrom_from_the_semiconductors": 29, "structure_from_the_learned_potential": {"lattice_angstrom": [[-1.259, 6.541, 0.0], [-5.035, -4.361, 0.0], [0.006, 1.445, 34.634]], "species": ["Ga", "Ga", "Ga", "Ni", "Ni", "Ni", "Ni", "Ga", "Ga", "Ga", "Ni", "C", "C", "C", "C", "C", "C", "C", "C", "C", "C", "C", "C", "C", "C", "C", "C", "C", "C", "C", "C", "C", "C", "C", "C", "C", "C", "C", "C", "C", "C", "C", "C", "C", "C", "C", "C", "C", "C", "C", "C", "C", "C", "C", "C", "C", "C", "C", "C", "C", "C", "C", "C", "C", "C", "C", "C", "C", "C", "C", "C", "C", "C", "C", "C", "C", "C", "C", "C", "C", "C", "C", "C", "C", "C", "C", "C", "C", "C", "C", "C", "C", "C", "C", "C", "C", "C", "C", "C", "C", "C", "C", "C", "C", "C", "C", "C", "C", "C", "C", "C", "C", "C", "C", "C", "C", "C", "C", "C", "C", "C", "C", "C", "C", "C", "C", "C", "C", "C", "C", "C", "C", "C", "C", "C", "C", "C", "C", "C", "C", "C", "C", "C", "C", "C", "C", "C", "C", "C", "C", "C", "Ga", "Ga", "Ga", "Ni", "Ni", "Ni", "Ni", "Ni", "Ni", "Ga", "Ga", "Ga", "Ni", "Ni", "Ni", "Ga", "Ga", "Ga", "Ni", "Ni", "Ni", "Ga", "Ga", "Ga", "Ni", "Ni", "Ni", "Ga", "Ga", "Ga", "Ni", "Ni", "Ni"], "cartesian_positions_angstrom": [[-3.788, 2.176, -14.828], [-5.045, -1.457, -14.628], [-1.272, -0.729, -14.486], [-1.686, 1.54, -13.813], [-5.396, 0.676, -13.815], [-3.026, -2.225, -13.812], [-3.789, 2.175, -12.542], [-3.061, -0.076, -12.53], [-4.842, -3.859, -12.528], [-2.196, 3.925, -12.528], [-5.039, -1.45, -12.089], [-3.782, 2.185, -10.56], [-2.528, 0.006, -10.544], [0.002, 0.01, -10.532], [-2.513, 4.36, -10.534], [-3.811, -2.164, -10.471], [-5.032, -0.037, -10.475], [-1.235, 2.206, -10.474], [-1.259, 0.729, -10.091], [-2.52, -1.446, -10.092], [-1.256, 5.088, -10.089], [-5.042, 2.91, -10.051], [-3.778, 0.726, -10.057], [-2.519, 2.913, -10.057], [-5.038, -1.454, -9.96], [-1.266, 0.733, -8.482], [-2.523, -1.451, -8.481], [-5.041, 2.915, -8.469], [-1.265, 5.095, -8.48], [-3.786, 0.73, -8.472], [-2.523, 2.905, -8.475], [-5.04, -1.449, -8.41], [-1.265, -0.721, -7.974], [-3.777, 3.64, -7.97], [-5.044, 1.457, -7.971], [-2.522, 1.456, -7.967], [-1.273, 3.642, -7.951], [-5.046, -2.91, -7.948], [-3.774, -0.722, -7.954], [-5.039, 1.455, -6.42], [-2.521, 1.455, -6.417], [-3.775, 3.636, -6.419], [-1.263, -0.725, -6.419], [-1.27, 3.642, -6.409], [-5.043, -2.907, -6.408], [-3.778, -0.722, -6.413], [-2.519, -0.0, -5.901], [-3.781, 2.182, -5.906], [-6.3, 2.182, -5.903], [-5.041, 0.003, -5.903], [-2.522, 4.368, -5.903], [-3.779, -2.181, -5.902], [-1.263, 2.187, -5.902], [-2.519, 4.368, -4.365], [-2.518, 0.001, -4.364], [-5.038, -0.0, -4.365], [0.002, 0.001, -4.361], [-3.776, -2.18, -4.362], [-1.258, 2.177, -4.364], [-3.78, 2.182, -4.368], [-5.037, -1.454, -3.855], [-1.258, 5.09, -3.85], [-3.779, 0.729, -3.855], [-5.033, 2.909, -3.853], [-1.26, 0.725, -3.85], [-2.519, 2.907, -3.858], [-2.52, -1.451, -3.848], [-5.036, -1.454, -2.313], [-1.259, 5.088, -2.313], [-3.777, 0.727, -2.313], [-5.036, 2.907, -2.313], [-1.259, 0.727, -2.313], [-2.518, 2.907, -2.313], [-2.518, -1.454, -2.313], [-3.777, -0.727, -1.799], [-5.036, 1.454, -1.799], [-2.518, 1.454, -1.799], [-3.777, 3.634, -1.799], [-5.036, -2.907, -1.799], [-1.259, 3.634, -1.799], [-1.259, -0.727, -1.799], [-3.777, -0.727, -0.257], [-5.036, 1.454, -0.257], [-2.518, 1.454, -0.257], [-3.777, 3.634, -0.257], [-5.036, -2.907, -0.257], [-1.259, 3.634, -0.257], [-1.259, -0.727, -0.257], [-2.518, 0.0, 0.257], [-3.777, 2.18, 0.257], [-1.259, 2.18, 0.257], [-2.518, 4.361, 0.257], [-3.777, -2.18, 0.257], [-5.036, 0.0, 0.257], [-1.259, 6.541, 0.257], [-2.518, 0.0, 1.799], [-3.777, 2.18, 1.799], [-1.259, 2.18, 1.799], [-2.518, 4.361, 1.799], [-3.777, -2.18, 1.799], [-5.036, 0.0, 1.799], [-1.259, 6.541, 1.799], [-1.259, 0.727, 2.313], [-2.518, 2.907, 2.313], [-5.036, -1.454, 2.313], [-1.259, 5.088, 2.313], [-2.518, -1.454, 2.313], [-3.777, 0.727, 2.313], [-5.036, 2.907, 2.313], [-1.255, 0.731, 3.854], [-2.513, 2.905, 3.853], [-5.029, -1.458, 3.853], [-1.253, 5.086, 3.853], [-2.512, -1.457, 3.85], [-3.771, 0.727, 3.853], [-5.03, 2.906, 3.854], [-3.771, 3.634, 4.364], [-5.03, -2.909, 4.371], [-3.768, -0.727, 4.367], [-5.03, 1.452, 4.369], [-2.515, 1.453, 4.37], [-1.255, -0.726, 4.368], [-1.254, 3.631, 4.369], [-3.769, 3.631, 5.906], [-3.77, -0.73, 5.911], [-5.033, -2.912, 5.914], [-5.033, 1.451, 5.914], [-2.518, 1.447, 5.913], [-1.255, 3.626, 5.911], [-1.253, -0.734, 5.918], [-5.032, -0.006, 6.41], [-2.508, -0.006, 6.421], [-3.77, -2.188, 6.418], [-2.512, 4.351, 6.42], [-3.774, 2.182, 6.422], [-5.033, -4.358, 6.419], [-1.26, 2.171, 6.419], [-5.039, -0.002, 7.974], [-3.778, -2.182, 7.992], [-3.781, 2.178, 7.993], [-2.525, 4.357, 7.992], [-2.519, -0.004, 8.004], [-0.003, -0.002, 8.001], [-1.261, 2.175, 8.001], [-5.036, -1.452, 8.429], [-1.261, 5.079, 8.43], [-3.785, 0.723, 8.432], [-2.523, -1.456, 8.486], [-5.038, 2.903, 8.483], [-2.519, 2.903, 8.482], [-1.261, 0.722, 8.496], [-5.067, -1.634, 10.461], [-3.621, 0.788, 10.464], [-1.404, 5.186, 10.464], [-2.563, -1.523, 10.495], [-2.562, 2.969, 10.495], [-4.966, 2.902, 10.495], [-1.264, 0.721, 10.602], [-5.04, -0.014, 12.301], [-3.782, 3.626, 12.476], [-2.735, -0.559, 12.728], [-1.635, 2.629, 12.727], [-5.711, 2.258, 12.729], [-4.564, -2.142, 13.899], [-2.088, 5.002, 13.899], [-3.435, 1.468, 13.897], [-3.78, 3.623, 14.828], [-5.039, -0.013, 14.745], [-1.265, 0.716, 14.615], [-1.662, 2.855, 15.592], [-2.916, -0.7, 15.593], [-5.506, 2.172, 15.585], [-4.617, -2.192, 16.476], [-2.101, 5.073, 16.477], [-3.365, 1.444, 16.475], [-3.78, 3.622, 17.342], [-5.038, -0.013, 17.326], [-1.263, 0.716, 17.374], [-1.684, 2.914, 18.226], [-2.956, -0.751, 18.227], [-5.443, 2.161, 18.224], [-4.681, -2.212, 19.089], [-2.088, 5.138, 19.091], [-3.316, 1.399, 19.084]]}, "structure_relaxed_in_r2scan": {"lattice_angstrom": [[-1.259, 6.541, 0.0], [-5.035, -4.361, 0.0], [0.026, 1.458, 34.677]], "species": ["Ga", "Ga", "Ga", "Ni", "Ni", "Ni", "Ni", "Ga", "Ga", "Ga", "Ni", "C", "C", "C", "C", "C", "C", "C", "C", "C", "C", "C", "C", "C", "C", "C", "C", "C", "C", "C", "C", "C", "C", "C", "C", "C", "C", "C", "C", "C", "C", "C", "C", "C", "C", "C", "C", "C", "C", "C", "C", "C", "C", "C", "C", "C", "C", "C", "C", "C", "C", "C", "C", "C", "C", "C", "C", "C", "C", "C", "C", "C", "C", "C", "C", "C", "C", "C", "C", "C", "C", "C", "C", "C", "C", "C", "C", "C", "C", "C", "C", "C", "C", "C", "C", "C", "C", "C", "C", "C", "C", "C", "C", "C", "C", "C", "C", "C", "C", "C", "C", "C", "C", "C", "C", "C", "C", "C", "C", "C", "C", "C", "C", "C", "C", "C", "C", "C", "C", "C", "C", "C", "C", "C", "C", "C", "C", "C", "C", "C", "C", "C", "C", "C", "C", "C", "C", "C", "C", "C", "C", "Ga", "Ga", "Ga", "Ni", "Ni", "Ni", "Ni", "Ni", "Ni", "Ga", "Ga", "Ga", "Ni", "Ni", "Ni", "Ga", "Ga", "Ga", "Ni", "Ni", "Ni", "Ga", "Ga", "Ga", "Ni", "Ni", "Ni", "Ga", "Ga", "Ga", "Ni", "Ni", "Ni"], "cartesian_positions_angstrom": [[-3.803, 2.17, -14.861], [-5.037, -1.468, -14.649], [-1.279, -0.735, -14.426], [-1.7, 1.547, -13.815], [-5.357, 0.67, -13.804], [-3.037, -2.259, -13.776], [-3.765, 2.152, -12.53], [-3.076, -0.105, -12.534], [-4.826, -3.851, -12.539], [-2.167, 3.911, -12.532], [-5.038, -1.459, -12.101], [-3.784, 2.184, -10.547], [-2.532, 0.001, -10.555], [-0.009, 0.012, -10.545], [-2.514, 4.361, -10.536], [-3.802, -2.164, -10.468], [-5.036, -0.029, -10.471], [-1.249, 2.198, -10.475], [-1.271, 0.731, -10.099], [-2.523, -1.448, -10.094], [-1.257, 5.092, -10.094], [-5.042, 2.915, -10.065], [-3.784, 0.728, -10.06], [-2.525, 2.908, -10.061], [-5.041, -1.458, -9.972], [-1.264, 0.736, -8.494], [-2.512, -1.461, -8.487], [-5.032, 2.911, -8.481], [-1.252, 5.093, -8.488], [-3.778, 0.724, -8.482], [-2.514, 2.907, -8.482], [-5.032, -1.453, -8.42], [-1.256, -0.72, -7.992], [-3.772, 3.632, -7.98], [-5.031, 1.454, -7.978], [-2.52, 1.455, -7.984], [-1.26, 3.64, -7.969], [-5.037, -2.912, -7.962], [-3.766, -0.728, -7.963], [-5.04, 1.454, -6.427], [-2.52, 1.458, -6.432], [-3.778, 3.641, -6.428], [-1.26, -0.723, -6.434], [-1.267, 3.644, -6.421], [-5.041, -2.911, -6.415], [-3.77, -0.723, -6.416], [-2.513, 0.006, -5.914], [-3.78, 2.184, -5.919], [-6.297, 2.179, -5.914], [-5.036, 0.0, -5.909], [-2.522, 4.369, -5.912], [-3.779, -2.18, -5.911], [-1.263, 2.185, -5.911], [-2.524, 4.366, -4.368], [-2.518, 0.001, -4.37], [-5.037, 0.004, -4.364], [-0.004, -0.002, -4.371], [-3.777, -2.178, -4.367], [-1.262, 2.18, -4.366], [-3.778, 2.184, -4.373], [-5.036, -1.452, -3.856], [-1.262, 5.089, -3.853], [-3.774, 0.73, -3.856], [-5.038, 2.907, -3.857], [-1.259, 0.724, -3.854], [-2.519, 2.91, -3.856], [-2.521, -1.45, -3.853], [-5.036, -1.454, -2.313], [-1.259, 5.088, -2.313], [-3.777, 0.727, -2.313], [-5.036, 2.907, -2.313], [-1.259, 0.727, -2.313], [-2.518, 2.907, -2.313], [-2.518, -1.454, -2.313], [-3.777, -0.727, -1.799], [-5.036, 1.454, -1.799], [-2.518, 1.454, -1.799], [-3.777, 3.634, -1.799], [-5.036, -2.907, -1.799], [-1.259, 3.634, -1.799], [-1.259, -0.727, -1.799], [-3.777, -0.727, -0.257], [-5.036, 1.454, -0.257], [-2.518, 1.454, -0.257], [-3.777, 3.634, -0.257], [-5.036, -2.907, -0.257], [-1.259, 3.634, -0.257], [-1.259, -0.727, -0.257], [-2.518, 0.0, 0.257], [-3.777, 2.18, 0.257], [-1.259, 2.18, 0.257], [-2.518, 4.361, 0.257], [-3.777, -2.18, 0.257], [-5.036, 0.0, 0.257], [-1.259, 6.541, 0.257], [-2.518, 0.0, 1.799], [-3.777, 2.18, 1.799], [-1.259, 2.18, 1.799], [-2.518, 4.361, 1.799], [-3.777, -2.18, 1.799], [-5.036, 0.0, 1.799], [-1.259, 6.541, 1.799], [-1.259, 0.727, 2.313], [-2.518, 2.907, 2.313], [-5.036, -1.454, 2.313], [-1.259, 5.088, 2.313], [-2.518, -1.454, 2.313], [-3.777, 0.727, 2.313], [-5.036, 2.907, 2.313], [-1.258, 0.726, 3.858], [-2.523, 2.906, 3.855], [-5.032, -1.451, 3.856], [-1.257, 5.089, 3.854], [-2.519, -1.454, 3.856], [-3.778, 0.73, 3.858], [-5.036, 2.912, 3.855], [-3.777, 3.635, 4.364], [-5.034, -2.906, 4.368], [-3.773, -0.725, 4.368], [-5.037, 1.459, 4.366], [-2.516, 1.453, 4.367], [-1.258, -0.73, 4.368], [-1.263, 3.632, 4.362], [-3.779, 3.63, 5.909], [-3.774, -0.735, 5.914], [-5.038, -2.914, 5.916], [-5.037, 1.453, 5.915], [-2.521, 1.446, 5.913], [-1.264, 3.626, 5.912], [-1.264, -0.732, 5.916], [-5.036, -0.008, 6.403], [-2.517, -0.005, 6.419], [-3.776, -2.19, 6.418], [-2.525, 4.355, 6.42], [-3.774, 2.181, 6.421], [-5.043, -4.365, 6.422], [-1.264, 2.167, 6.423], [-5.039, -0.005, 7.963], [-3.78, -2.19, 7.994], [-3.776, 2.178, 7.996], [-2.522, 4.355, 8.002], [-2.521, -0.007, 7.995], [-0.003, -0.004, 8.004], [-1.265, 2.174, 7.999], [-5.038, -1.451, 8.425], [-1.254, 5.077, 8.429], [-3.787, 0.719, 8.423], [-2.525, -1.46, 8.465], [-5.033, 2.9, 8.472], [-2.521, 2.904, 8.473], [-1.265, 0.72, 8.47], [-5.082, -1.619, 10.446], [-3.654, 0.784, 10.438], [-1.395, 5.192, 10.452], [-2.558, -1.512, 10.478], [-2.567, 2.955, 10.483], [-4.978, 2.923, 10.477], [-1.288, 0.721, 10.561], [-5.031, -0.011, 12.284], [-3.796, 3.639, 12.476], [-2.755, -0.577, 12.718], [-1.643, 2.683, 12.719], [-5.66, 2.237, 12.712], [-4.565, -2.147, 13.868], [-2.081, 5.001, 13.856], [-3.404, 1.467, 13.857], [-3.781, 3.623, 14.819], [-5.019, 0.002, 14.721], [-1.243, 0.698, 14.564], [-1.641, 2.844, 15.488], [-2.9, -0.693, 15.572], [-5.51, 2.173, 15.586], [-4.628, -2.194, 16.492], [-2.099, 5.071, 16.494], [-3.328, 1.452, 16.485], [-3.785, 3.623, 17.316], [-5.02, -0.004, 17.287], [-1.254, 0.71, 17.445], [-1.674, 2.941, 18.257], [-2.953, -0.759, 18.264], [-5.426, 2.15, 18.27], [-4.692, -2.221, 19.223], [-2.081, 5.164, 19.275], [-3.276, 1.394, 19.203]]}}], "notes_on_the_results": {"notes": ["the search could add or remove atoms at the chemical potentials given, as if from a reservoir, and the interface energy includes what that gained; had the two crystals been their only source, with pure elements left over, the same cells would give 3.58 J/m², or less if those elements reacted in turn"]}, "run_times": ["structure search with the learned potential PET-MAD, 2 runs (184 to 186 atoms): 849 to 982 s each on 16 vCPUs (AMD EPYC, Intel Xeon).", "r²SCAN relaxation in our DFT code, 2 runs (184 to 186 atoms): 208 to 381 s each on 16 vCPUs (Intel Xeon).", "r²SCAN single point in our DFT code (186 atoms): 2,146 s on 16 vCPUs (Intel Xeon).", "r²SCAN single point in our DFT code (184 atoms): 552 s on 16 vCPUs (Intel Xeon)."]}